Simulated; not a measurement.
{"formula": "Cs2NaMg2H7", "space_group": "I4/mmm", "property": "effective masses", "method": {"name": "r²SCAN+rVV10 without spin–orbit coupling or phonons, as the bare bands' conductivity masses, averaged over each edge's carriers at 300 K", "program": "The DFT code and BoltzTraP2 26.3.1", "known_error": "In our tests against HSE06 with spin–orbit coupling, r²SCAN's mean masses were 8% off for the electrons of 12 semiconductors and 13% off for the holes of nine, which were mostly too light."}, "notes": ["A carrier's mass is the harmonic mean over directions.", "The distance to the next band is the least at one k-point, among the states within 0.1 eV of the edge.", "Coordinates of k are in the reciprocal axes of the conventional cell.", "The remaining notes are on the crystal's structure and ground state.", "The gap in r²SCAN+rVV10 is typically 20 to 30% too narrow, by our tests."], "structure": {"cell": {"a": 4.084, "c": 22.3}, "sites": [["Cs", "4e", 0, 0, 0.1838], ["Na", "2a", 0, 0, 0], ["Mg", "4e", 0, 0, 0.4169], ["H", "2b", 0, 0, 0.5], ["H", "4e", 0, 0, 0.3299], ["H", "8g", 0, 0.5, 0.0824]], "relaxed_in": "r²SCAN+rVV10", "starting_structure": "a calculated one from the Alexandria database"}, "values": {"electron_mass_mₑ": 0.7, "electron_masses_by_direction_mₑ": {"in the ab plane": 0.57, "along c": 1.3}, "electron_density_of_states_mass_mₑ": 2.9, "effective_density_of_conduction_states_at_300_K_per_cm3": 1.2e+20, "conduction_bottom_at": "near k = (0.33, 0.33, 0)", "distance_to_the_next_conduction_band_eV": 0.22, "hole_mass_mₑ": 1.1, "hole_masses_by_direction_mₑ": {"in the ab plane": 0.81, "along c": 4.6}, "hole_density_of_states_mass_mₑ": 3.6, "effective_density_of_valence_states_at_300_K_per_cm3": 1.7e+20, "valence_top_at": "near k = (0.46, 0, 0)", "distance_to_the_next_valence_band_eV": 0.09}, "ground_state": {"method": "r²SCAN+rVV10", "program": "dft", "energy_above_hull_meV_per_atom": 39, "magnetic_order": "none"}, "run_times": {"this_property": ["r²SCAN+rVV10 single point with band energies, 2 runs (12 atoms, 49 k-points): 5 s (bands at 2 k-points) and 11 s (bands at 40 k-points) on 4 vCPUs (Intel Xeon).", "r²SCAN+rVV10 single point with band energies, 5 runs (12 atoms, 49 k-points): from 5 s to 11 s (both of those: bands at 320 k-points) on 16 vCPUs (Intel Xeon), summing to 42 s.", "BoltzTraP2, band interpolation and Boltzmann transport (12 atoms, 5 bands, 589 irreducible k-points): 16 s on 4 vCPUs (AMD EPYC).", "Together these used 13 vCPU-minutes."]}}